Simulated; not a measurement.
{"formula": "RbK3I4", "space_group": "P2/c", "property": "electric field gradients and quadrupole couplings", "method": {"name": "r²SCAN+rVV10", "program": "dft", "known_error": "In our tests on 74 crystals, 83 quadrupole couplings of various elements lay typically 10% from the measured ones, and within 25% four times in five, though small ones can be far off."}, "notes": ["The gradients are for atoms at rest. Vzz is the tensor's principal value of largest size. A coupling is the size of eQVzz/h, for the isotope's tabulated quadrupole moment Q (Stone, IAEA, INDC(NDS)-0833, 2021). A site's number counts its element's sites in the structure's order.", "Spin–orbit coupling is left out, which can move the gradients at and beside I. In our tests it moved some heavy elements' by next to nothing, and Bi's in Bi₂Se₃ by over half.", "The remaining notes are on the crystal's structure and ground state.", "The gap of a halide in r²SCAN+rVV10 is typically 25 to 35% too narrow, by our tests.", "With spin–orbit coupling a gap in r²SCAN+rVV10 is usually too narrow, so it needn't be nearer the real one than the gap without."], "caution": "Some of these results are doubtful; see the notes after them.", "structure": {"cell": {"a": 8.677, "b": 10.019, "c": 8.671, "beta": 109.48}, "sites": [["Rb", "2e", 0, 0.1255, 0.25], ["K", "2e", 0, 0.6238, 0.25], ["K", "2f", 0.5, 0.3762, 0.25], ["K", "2f", 0.5, 0.874, 0.25], ["I", "4g", 0.253, 0.3793, 0.5047], ["I", "4g", 0.2589, 0.1297, 0.9994]], "relaxed_in": "r²SCAN+rVV10", "starting_structure": "a calculated one from the Alexandria database"}, "values": {"sites": {"Rb": {"Vzz_1e21_V_per_m2": 0.26, "asymmetry": 0.41, "isotope": "87Rb", "quadrupole_coupling_size_MHz": 0.84, "highest_NQR_line_MHz": 0.432}, "K1": {"Vzz_1e21_V_per_m2": -0.14, "asymmetry": 0.94, "isotope": "39K", "quadrupole_coupling_size_MHz": 0.204, "highest_NQR_line_MHz": 0.116}, "K2": {"Vzz_1e21_V_per_m2": 0.35, "asymmetry": 0.05, "isotope": "39K", "quadrupole_coupling_size_MHz": 0.513, "highest_NQR_line_MHz": 0.257}, "K3": {"Vzz_1e21_V_per_m2": -0.36, "asymmetry": 0.62, "isotope": "39K", "quadrupole_coupling_size_MHz": 0.519, "highest_NQR_line_MHz": 0.276}, "I1": {"Vzz_1e21_V_per_m2": -1.31, "asymmetry": 0.02, "Vzz_axis": "along its bonds to K and Rb", "isotope": "127I", "quadrupole_coupling_size_MHz": 21.8, "highest_NQR_line_MHz": 6.54}, "I2": {"Vzz_1e21_V_per_m2": 1.32, "asymmetry": 0.08, "Vzz_axis": "towards a neighbouring K", "isotope": "127I", "quadrupole_coupling_size_MHz": 22.0, "highest_NQR_line_MHz": 6.58}}}, "ground_state": {"method": "r²SCAN+rVV10", "program": "dft", "energy_above_hull_meV_per_atom": 2, "magnetic_order": "none"}, "notes_on_the_results": {"notes": ["By Löwdin's projections, I1's p orbital along the axis of Vzz holds 1.92 electrons, and the two across it 1.92 each on average; I2's p orbital along the axis of Vzz holds 1.92 electrons, and the two across it 1.92 each on average. These counts move charge from anions to cations, so they compare only between sites with like neighbours, and to about 0.03 electron. In our tests an imbalance of under 0.2 electron followed the gradient poorly.", "Where the asymmetry is near 1, Vzz's sign and axis say little."]}, "run_times": {"this_property": ["r²SCAN+rVV10 single point with electric field gradients (16 atoms, 60 k-points): 38 s on 16 vCPUs (Intel Xeon).", "r²SCAN+rVV10 single point (16 atoms, 60 k-points): 39 s on 16 vCPUs (Intel Xeon).", "Together these used 21 vCPU-minutes."]}}